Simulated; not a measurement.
{"material": "amorphous HfO₂", "defect": "O vacancy", "method": "These results are calculated by density functional theory, in the hybrid HSE06 unless a key names another functional. The film is modelled by 6 periodic cells, with no surface, which were chosen from 12 for a low energy and a wide gap. First the learned potential PET-MAD-S 1.6 quenched them from the melt at about 70 K/ps, with springs to keep hot anions from pairing. r²SCAN then aged each by keeping whichever of over 100 local disturbances lowered it, and r²SCAN+rVV10 relaxed it to zero stress. Plain r²SCAN then relaxed its atoms once more. Each site is a random O atom of a cell. The film only relaxes about the defect, and isn't melted or annealed with it. The search can move the defect by a bond or more, and to another place at each charge. Our plane-wave PAW DFT code relaxed each charge at fixed volume and spin, first in r²SCAN (500 eV) from distorted starts and from the neighbouring charges' structures, and then in HSE06 (450 eV) from the best of those, at Γ. Spin–orbit coupling and zero-point motion are left out. Charged cells have Kumagai and Oba's correction, and vertical levels that of Gake et al., both in our own code, with the film's dielectric constants from perturbation theory in r²SCAN, at Γ in one to three of its cells.", "known_error": "In our tests, mostly on vacancies, H and main-group guests in oxides and nitrides, a site's thermodynamic level in HSE06 moved by 0.05 eV in VASP at the same structures (root mean square), by 0.2 in a cell four times as large, and by 0.2 with 60% more starts, which moved a mean of six sites by 0.1. Most hardly moved, and a few by 1 eV or more. Those starts moved HSE06's vertical levels by 0.4 eV, and formation energies in both HSE06 and r²SCAN by 0.2, apart from two sites in Si₃N₄. Where we compared them, HSE06's gaps of such cells lay from about 1.5 eV under measured ones (SiO₂ and AlN) to about 1 over (Nb₂O₅), so whether a level near an edge is in a real film's gap isn't settled.", "check_against_measurements": "In HSE06, eleven vertical levels in amorphous oxides were 0.9 eV from measured absorption, photoemission and detrapping energies (root mean square), which misses our bar of 0.6, though an absorption also has the attraction that these leave out. The error in a change was 1.2 eV, against 2.1 for predicting none. HSE06's thermodynamic levels in two silicate glasses failed against redox potentials in melts: under 80% of pairs were in order, and changes were worse than predicting none. A melt compensates each charge and these cells don't, and the errors follow the defect's charge, by about 1 eV for each unit.", "definitions": "A level is the Fermi level at which two relaxed charges are equal in energy, whatever barrier lies between them. A vertical level keeps the atoms of its first charge, and has no attraction between electron and hole. Each method's edges are its own highest filled and lowest empty levels of the same cell with nothing added. They can be tail states, and they and the film's own traps can lie on the miscoordinated atoms that a fast quench leaves. U is the level at which a charge gains an electron less that at which it loses one. It is given only at sites where every carrier is on or beside the defect, so its mean needn't be the difference of the mean levels. A carrier counts as spread if under about half of it lies in a sphere of 15 atoms' volume. So small a cell can't hold a shallow, hydrogen-like state. A state with no unpaired electron is spin-restricted. Each method has its own state of each charge, which is the lowest that it found, except that one with a spread carrier has to be 0.7 eV lower to count, and one with a carrier trapped elsewhere 0.5 eV. Charges that weren't tried can be lower, as the film itself can trap further carriers. A bond is any contact within 0.45 Å of the covalent radii's sum that no third atom bridges at over 80°. Formation energies have the Fermi level at the method's own valence edge, and exchange atoms with O₂ molecules. They leave out what the glass itself gained, where undoing the defect shows a gain. That as first relaxed is of the vacancy where it was made, with no search. An atom's spin or share is that in its Voronoi cell.", "charges_tried": ["+2", "+1", "0", "−1", "−2"], "site": "12 of 12", "place_angstrom": [3.51, 6.84, 1.9], "bonds_of_the_O_that_was_there_in_r2scan": "Hf at 2.10, Hf at 2.21, Hf at 2.22, Hf at 2.33 Å", "the_host_cells_atoms_by_number_of_bonds_in_r2scan": {"Hf": {"5": 1, "6": 12, "7": 19, "8": 4}, "O": {"2": 3, "3": 42, "4": 25, "5": 2}}, "structure_before_relaxing_made_from_the_r2scan_host": {"lattice_angstrom": [[11.318, 0.218, -0.187], [0.216, 10.967, -0.018], [-0.187, -0.018, 10.689]], "positions_angstrom": {"Hf1": [10.1, 7.27, 6.88], "Hf2": [10.08, 7.34, -0.16], "Hf3": [4.22, 4.71, 1.27], "Hf4": [3.18, 8.56, 7.41], "Hf5": [4.3, 5.72, 5.97], "Hf6": [0.74, 1.91, 9.26], "Hf7": [3.31, 7.65, 10.53], "Hf8": [9.92, 6.94, 3.65], "Hf9": [4.31, 1.42, 3.61], "Hf10": [8.03, 4.73, 6.18], "Hf11": [7.99, 10.23, 10.1], "Hf12": [1.18, 5.61, 9.34], "Hf13": [7.8, 1.91, 4.42], "Hf14": [5.63, 3.45, 8.88], "Hf15": [8.94, 9.8, 5.06], "Hf16": [10.22, 3.78, 3.94], "Hf17": [-0.33, 9.79, 8.67], "Hf18": [8.78, 4.35, 9.51], "Hf19": [6.71, 10.39, 2.45], "Hf20": [6.57, 7.14, 8.35], "Hf21": [2.04, 3.28, 3.38], "Hf22": [1.45, 6.5, 2.17], "Hf23": [1.15, 5.49, 5.66], "Hf24": [7.9, 4.55, 2.11], "Hf25": [3.75, 8.6, 3.21], "Hf26": [6.62, 7.55, 4.53], "Hf27": [10.22, 2.08, 1.03], "Hf28": [1.9, 0.21, 1.03], "Hf29": [3.78, 1.9, 6.77], "Hf30": [4.54, -0.04, 9.56], "Hf31": [0.54, 1.5, 5.99], "Hf32": [6.94, 7.34, 1.05], "Hf33": [6.18, 10.42, 6.59], "Hf34": [1.08, 9.06, 5.13], "Hf35": [10.05, 9.96, 1.89], "Hf36": [8.76, 1.84, 7.6], "O37": [9.69, 5.17, 2.56], "O38": [3.11, 9.21, 5.15], "O39": [9.78, 5.43, 5.28], "O40": [1.72, 8.12, 3.36], "O41": [7.88, 0.41, 6.14], "O42": [3.01, 9.28, 1.21], "O43": [3.91, 9.16, 9.28], "O44": [-0.02, 0.03, 1.91], "O45": [1.46, 3.71, 9.03], "O46": [4.67, 6.93, 7.61], "O47": [5.22, 1.12, 5.49], "O48": [6.82, 5.11, 8.75], "O49": [8.09, 9.11, 1.48], "O50": [5.84, 8.35, 2.53], "O51": [0.67, 3.43, 5.29], "O52": [7.43, 2.56, 8.99], "O53": [6.85, 9.63, 4.55], "O54": [2.89, 4.73, 4.82], "O55": [10.83, 1.2, 7.48], "O56": [6.56, 8.44, 6.69], "O57": [8.64, 3.49, 0.59], "O58": [6.64, 10.46, 8.54], "O59": [4.18, 3.32, 2.84], "O60": [8.41, 6.46, 7.53], "O61": [6.31, 1.42, 3.07], "O62": [10.65, 7.96, 8.67], "O63": [4.65, 7.15, 4.48], "O64": [10.56, 7.67, 1.81], "O65": [8.84, 0.55, 0.82], "O66": [4.28, 10.51, 7.26], "O67": [7.81, 4.04, 4.18], "O68": [8.43, 6.07, 0.42], "O69": [6.09, 5.48, 1.71], "O70": [6.28, 10.68, 0.41], "O71": [13.85, 1.58, 2.38], "O72": [8.97, 2.56, 2.78], "O73": [8.68, 7.77, 5.19], "O74": [9.27, 3.87, 7.57], "O75": [4.69, 10.48, 3.01], "O76": [0.48, 5.53, 3.71], "O77": [0.31, 5.68, 7.47], "O78": [3.1, 5.57, 10.33], "O79": [8.67, 10.98, 3.39], "O80": [-0.68, 5.29, -0.74], "O81": [1.95, 1.55, 7.47], "O82": [4.43, 3.86, 7.11], "O83": [10.03, 2.55, 9.59], "O84": [2.17, 4.61, 1.87], "O85": [4.95, 3.51, 10.67], "O86": [4.87, 1.65, 8.45], "O87": [10.4, 9.15, 3.78], "O88": [9.76, 2.22, 5.3], "O89": [2.78, 1.97, 4.98], "O90": [2.57, 6.8, 6.28], "O91": [0.65, 10.94, 4.84], "O92": [10.21, 9.42, -0.15], "O93": [1.0, 6.91, 0.3], "O94": [5.38, 7.29, 10.3], "O95": [8.98, 0.03, 8.69], "O96": [7.32, 2.83, 6.29], "O97": [11.37, 7.46, 5.24], "O98": [12.01, 2.19, 11.05], "O99": [2.2, 7.41, 8.86], "O100": [10.13, 9.39, 6.61], "O101": [0.15, 2.76, 2.81], "O102": [7.8, 8.15, 9.74], "O103": [3.03, 0.9, 10.38], "O104": [7.86, 6.76, 3.06], "O105": [1.33, 9.34, 7.2], "O106": [0.72, -0.22, 9.83], "O107": [6.39, 5.84, 5.77]}}, "gap_in_hse06_ev": 5.61, "gap_in_r2scan_ev": 4.49, "levels": [{"charges": "+2/+1", "above_valence_edge_in_hse06_ev": 4.38, "below_conduction_edge_in_hse06_ev": 1.23, "above_valence_edge_in_r2scan_ev": 3.53}, {"charges": "+1/0", "above_valence_edge_in_hse06_ev": 4.52, "below_conduction_edge_in_hse06_ev": 1.09, "above_valence_edge_in_r2scan_ev": 3.79}, {"charges": "0/−1", "above_valence_edge_in_hse06_ev": 5.16, "below_conduction_edge_in_hse06_ev": 0.45, "above_valence_edge_in_r2scan_ev": 4.28}, {"charges": "−1/−2", "above_valence_edge_in_hse06_ev": 4.22, "below_conduction_edge_in_hse06_ev": 1.39, "above_valence_edge_in_r2scan_ev": 3.54, "notes_on_hse06": ["Here a carrier lies mainly on the film's atoms beyond the defect's first neighbours at charge −2, in a trap that the film has anyway or that the defect made, or the defect has moved."]}, {"charges": "0/−2", "above_valence_edge_in_hse06_ev": 4.69, "below_conduction_edge_in_hse06_ev": 0.92, "above_valence_edge_in_r2scan_ev": 3.91, "notes_on_hse06": ["Here a carrier lies mainly on the film's atoms beyond the defect's first neighbours at charge −2, in a trap that the film has anyway or that the defect made, or the defect has moved."]}], "vertical_levels": [{"from_charge": "+1", "to_charge": "+2", "above_valence_edge_in_hse06_ev": 3.03, "below_conduction_edge_in_hse06_ev": 2.58}, {"from_charge": "+1", "to_charge": "0", "above_valence_edge_in_hse06_ev": 5.41, "below_conduction_edge_in_hse06_ev": 0.2}, {"from_charge": "0", "to_charge": "+1", "above_valence_edge_in_hse06_ev": 2.68, "below_conduction_edge_in_hse06_ev": 2.93}, {"from_charge": "0", "to_charge": "−1", "above_valence_edge_in_hse06_ev": 5.74, "below_conduction_edge_in_hse06_ev": -0.13, "notes_on_hse06": ["Here it lies within the conduction band."]}, {"from_charge": "−1", "to_charge": "0", "above_valence_edge_in_hse06_ev": 4.44, "below_conduction_edge_in_hse06_ev": 1.18}], "u_by_charge_in_hse06_ev": {"+1": 0.14, "0": 0.64}, "neutral_formation_energy_as_first_relaxed_in_hse06_ev": 6.31, "neutral_formation_energy_as_first_relaxed_in_r2scan_ev": 6.59, "states_in_hse06": [{"charge": "+2", "unpaired_electrons": 0, "lowest_of_the_charges_tried_at_fermi_levels": "below 4.38 eV", "formation_energy_in_hse06_ev": -2.81, "formation_energy_in_r2scan_ev": -0.94, "correction_included_in_hse06_ev": 0.2, "O_atoms_that_moved_over_1.2_angstrom_and_may_have_moved_the_defect": 1, "unpaired_electrons_tried_in_either_method": [0], "starts": {"HSE06": 1, "r²SCAN": 8}, "largest_force_ev_per_angstrom": 0.012, "relaxed_positions_of_atoms_that_moved_over_0.15_angstrom": {"Hf2": [9.87, 7.39, -0.2], "Hf3": [4.29, 4.65, 1.59], "Hf7": [3.2, 7.74, 10.64], "Hf12": [0.94, 5.68, 9.23], "Hf29": [3.7, 2.13, 6.76], "O40": [1.78, 7.95, 3.42], "O42": [2.93, 9.26, 1.34], "O43": [3.53, 9.25, 9.4], "O45": [1.47, 3.84, 9.22], "O47": [5.06, 1.09, 5.62], "O59": [4.26, 3.27, 3.0], "O64": [10.66, 7.57, 1.7], "O66": [4.36, 10.22, 7.36], "O78": [3.38, 6.7, 12.5], "O81": [1.91, 1.7, 7.5], "O85": [4.6, 3.9, 10.56], "O86": [4.7, 1.69, 8.44], "O91": [0.55, 10.85, 4.94], "O93": [1.39, 6.89, 0.26], "O99": [2.51, 6.97, 8.89], "O103": [3.15, 0.89, 10.52], "O105": [1.31, 9.19, 7.25]}}, {"charge": "+1", "unpaired_electrons": 1, "carriers": "on or beside the defect", "lowest_of_the_charges_tried_at_fermi_levels": "above 4.38 eV and below 4.52 eV", "formation_energy_in_hse06_ev": 1.57, "formation_energy_in_r2scan_ev": 2.59, "correction_included_in_hse06_ev": 0.01, "O_atoms_that_moved_over_1.2_angstrom_and_may_have_moved_the_defect": 1, "atoms_with_most_spin": [{"atom": "Hf7", "spin": 0.28, "from_where_the_vacancy_was_made_angstrom": 2.2, "bonds": "O at 2.02, O at 2.04, O at 2.15, O at 2.15, O at 2.19, O at 2.27 Å"}, {"atom": "Hf3", "spin": 0.23, "from_where_the_vacancy_was_made_angstrom": 2.3, "bonds": "O at 1.95, O at 2.03, O at 2.05, O at 2.11, O at 2.23 Å"}], "unpaired_electrons_tried_in_either_method": [1], "starts": {"HSE06": 1, "r²SCAN": 22}, "largest_force_ev_per_angstrom": 0.04, "relaxed_positions_of_atoms_that_moved_over_0.15_angstrom": {"Hf2": [9.91, 7.38, -0.2], "Hf12": [1.02, 5.66, 9.28], "O45": [1.48, 3.79, 9.18], "O78": [3.35, 6.79, 12.58], "O85": [4.75, 3.78, 10.53], "O93": [1.29, 6.95, 0.27], "O99": [2.37, 7.14, 8.82]}}, {"charge": "0", "unpaired_electrons": 0, "carriers": "on or beside the defect", "lowest_of_the_charges_tried_at_fermi_levels": "above 4.52 eV and below 4.69 eV", "formation_energy_in_hse06_ev": 6.09, "formation_energy_in_r2scan_ev": 6.38, "O_atoms_that_moved_over_1.2_angstrom_and_may_have_moved_the_defect": 1, "other_minima": [{"uncorrected_energy_over_this_in_hse06_ev": 0.22, "unpaired_electrons": 0}], "unpaired_electrons_tried_in_either_method": [0, 2], "starts": {"HSE06": 2, "r²SCAN": 23}, "largest_force_ev_per_angstrom": 0.049, "relaxed_positions_of_atoms_that_moved_over_0.15_angstrom": {"Hf3": [4.28, 4.67, 1.46], "Hf5": [4.35, 5.8, 6.09], "Hf22": [1.71, 6.28, 2.15], "Hf29": [3.67, 2.43, 6.65], "Hf30": [4.43, 0.01, 9.45], "O40": [1.75, 7.91, 3.39], "O43": [3.75, 9.19, 9.42], "O47": [5.01, 1.23, 5.61], "O49": [7.98, 9.19, 1.41], "O54": [2.99, 4.37, 5.41], "O58": [6.58, 10.65, 8.52], "O59": [4.17, 3.34, 3.0], "O64": [10.29, 7.83, 1.83], "O66": [4.3, 10.24, 7.33], "O76": [0.84, 5.29, 3.7], "O78": [2.74, 5.55, 10.83], "O81": [1.99, 1.69, 7.42], "O82": [4.64, 4.12, 7.33], "O84": [3.69, 6.84, 2.01], "O86": [4.66, 1.75, 8.31], "O89": [2.63, 1.85, 4.92], "O93": [0.77, 6.79, 0.47], "O99": [2.26, 7.25, 8.98], "O102": [7.66, 8.19, 9.71], "O103": [2.88, 0.92, 10.25]}}, {"charge": "−1", "unpaired_electrons": 1, "carriers": "on or beside the defect", "formation_energy_in_hse06_ev": 11.25, "formation_energy_in_r2scan_ev": 10.66, "correction_included_in_hse06_ev": 0.12, "O_atoms_that_moved_over_1.2_angstrom_and_may_have_moved_the_defect": 1, "atoms_with_most_spin": [{"atom": "Hf22", "spin": 0.35, "from_where_the_vacancy_was_made_angstrom": 1.9, "bonds": "O at 2.03, O at 2.06, O at 2.10, O at 2.13, O at 2.38 Å"}, {"atom": "Hf21", "spin": 0.14, "from_where_the_vacancy_was_made_angstrom": 4.0, "bonds": "O at 2.05, O at 2.20, O at 2.23, O at 2.25, O at 2.26, O at 2.43, O at 2.50 Å"}], "other_minima": [{"uncorrected_energy_over_this_in_hse06_ev": -0.37, "unpaired_electrons": 1, "carriers": "some trapped elsewhere in the film"}], "unpaired_electrons_tried_in_either_method": [1], "starts": {"HSE06": 2, "r²SCAN": 26}, "largest_force_ev_per_angstrom": 0.011, "relaxed_positions_of_atoms_that_moved_over_0.15_angstrom": {"Hf3": [4.26, 4.69, 1.48], "Hf12": [1.09, 5.57, 9.46], "Hf22": [1.72, 6.19, 2.11], "Hf29": [3.65, 2.43, 6.64], "Hf30": [4.41, 0.01, 9.43], "O37": [9.83, 5.24, 2.58], "O40": [1.75, 7.9, 3.38], "O43": [3.73, 9.19, 9.41], "O47": [5.0, 1.24, 5.61], "O49": [7.96, 9.2, 1.4], "O54": [2.99, 4.33, 5.46], "O58": [6.57, 10.66, 8.52], "O59": [4.18, 3.34, 3.02], "O64": [10.27, 7.83, 1.82], "O66": [4.29, 10.23, 7.33], "O70": [6.15, 10.77, 0.37], "O76": [0.83, 5.27, 3.73], "O78": [2.73, 5.55, 10.83], "O82": [4.65, 4.13, 7.33], "O84": [3.71, 6.87, 1.97], "O86": [4.64, 1.76, 8.31], "O89": [2.61, 1.84, 4.92], "O93": [0.79, 6.86, 0.43], "O99": [2.27, 7.22, 8.96], "O102": [7.63, 8.21, 9.7], "O103": [2.85, 0.92, 10.22]}}, {"charge": "−2", "unpaired_electrons": 0, "carriers": "some trapped elsewhere in the film", "lowest_of_the_charges_tried_at_fermi_levels": "above 4.69 eV", "formation_energy_in_hse06_ev": 15.48, "formation_energy_in_r2scan_ev": 14.19, "correction_included_in_hse06_ev": 0.36, "O_atoms_that_moved_over_1.2_angstrom_and_may_have_moved_the_defect": 1, "trapped_pairs": [{"what": "a pair of electrons", "mainly_on": [{"atom": "Hf15", "share": 0.18, "from_where_the_vacancy_was_made_angstrom": 6.8, "bonds": "O at 2.05, O at 2.07, O at 2.08, O at 2.11, O at 2.12, O at 2.27 Å"}, {"atom": "Hf8", "share": 0.13, "from_where_the_vacancy_was_made_angstrom": 5.4, "bonds": "O at 2.01, O at 2.10, O at 2.11, O at 2.12, O at 2.25, O at 2.27, O at 2.39 Å"}, {"atom": "Hf26", "share": 0.11, "from_where_the_vacancy_was_made_angstrom": 4.3, "bonds": "O at 2.06, O at 2.08, O at 2.10, O at 2.11, O at 2.25, O at 2.25, O at 2.41 Å"}]}], "other_minima": [{"uncorrected_energy_over_this_in_hse06_ev": 0.82, "unpaired_electrons": 0, "carriers": "on or beside the defect"}, {"uncorrected_energy_over_this_in_hse06_ev": 1.33, "unpaired_electrons": 0, "carriers": "on or beside the defect"}], "unpaired_electrons_tried_in_either_method": [0], "starts": {"HSE06": 4, "r²SCAN": 29}, "largest_force_ev_per_angstrom": 0.021, "relaxed_positions_of_atoms_that_moved_over_0.15_angstrom": {"Hf3": [4.26, 4.65, 1.42], "Hf5": [4.39, 5.85, 6.08], "Hf8": [9.72, 7.16, 3.63], "Hf11": [7.86, 10.31, 10.08], "Hf12": [1.05, 5.62, 9.44], "Hf22": [1.73, 6.28, 2.14], "Hf26": [6.73, 7.71, 4.54], "Hf29": [3.66, 2.48, 6.62], "Hf30": [4.41, 0.05, 9.47], "Hf33": [6.09, 10.55, 6.59], "Hf35": [9.87, 9.95, 1.93], "O37": [9.83, 5.31, 2.6], "O40": [1.78, 7.89, 3.41], "O43": [3.74, 9.22, 9.42], "O47": [4.99, 1.29, 5.61], "O49": [7.92, 9.21, 1.26], "O53": [6.63, 9.8, 4.67], "O54": [3.03, 4.39, 5.41], "O56": [6.68, 8.58, 6.79], "O58": [6.56, 10.73, 8.54], "O60": [8.52, 6.35, 7.64], "O64": [10.23, 7.89, 1.82], "O66": [4.28, 10.28, 7.34], "O70": [6.12, 10.79, 0.38], "O73": [8.67, 7.7, 5.37], "O76": [0.94, 5.22, 3.66], "O78": [2.71, 5.58, 10.83], "O81": [1.96, 1.76, 7.41], "O82": [4.66, 4.15, 7.33], "O84": [3.71, 6.84, 2.0], "O85": [4.78, 3.49, 10.67], "O86": [4.62, 1.78, 8.29], "O87": [10.51, 9.27, 3.86], "O89": [2.63, 1.89, 4.9], "O91": [0.81, 10.89, 4.84], "O92": [10.08, 9.45, -0.22], "O93": [0.74, 6.81, 0.49], "O94": [5.26, 7.23, 10.39], "O99": [2.26, 7.27, 8.98], "O102": [7.65, 8.2, 9.64], "O103": [2.81, 0.93, 10.23], "O104": [7.75, 6.62, 3.09], "O107": [6.48, 5.98, 5.96]}}]}